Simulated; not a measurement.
{"formula": "Ca6La2Mn7CrO24", "space_group": "P-1", "property": "relaxed structure and formation energy", "method": {"name": "r²SCAN+U (U = 1.7 eV on Mn and 1 eV on Cr)", "program": "dft", "known_error": "On oxides and halides with a U in our tests, it missed measured formation enthalpies by 0.03 eV per atom and volumes by 1% on average. Its competing phases and elements may have used any of our builds. Put on one zero, their energies agreed within 0.13 meV per atom in nine of ten, but about one magnetic run in fifty ended in another state."}, "notes": ["A learned potential took the relaxation's first steps, and DFT finished it. No distortion of lower symmetry was looked for, except any that an order of spins or orbitals brings, so the crystal may be unstable against one.", "The hull is built from a list of measured and predicted phases of these elements, in the same method. Most of those were relaxed by a learned potential and then loosely by DFT, which in a few left the potential's cell as it was.", "The energies of the metals with a U, and of O₂, F₂ and Cl₂, each have a shift that is fitted to measured formation enthalpies.", "The states at the Fermi level are averaged over about 0.1 eV.", "A label such as Ca1 counts that element's sites, in the structure's order.", "The formation energy is relative to fcc Ca, double hcp La, Mn's fitted energy, Cr's fitted energy and O₂'s fitted energy.", "r²SCAN+U can choose the wrong magnetic order, or give one to a crystal that really has none."], "caution": "Some of these results are doubtful; see the notes after them.", "structure": {"cell": {"a": 7.573, "b": 7.543, "c": 7.548, "alpha": 89.87, "beta": 89.98, "gamma": 89.92}, "sites": [["Ca", "2i", 0.2506, 0.7566, 0.2572], ["Ca", "2i", 0.2516, 0.7633, 0.7638], ["Ca", "2i", 0.2525, 0.2684, 0.7685], ["La", "2i", 0.2507, 0.2529, 0.2671], ["Mn", "1a", 0, 0, 0], ["Mn", "1b", 0, 0, 0.5], ["Mn", "1c", 0, 0.5, 0], ["Mn", "1d", 0.5, 0, 0], ["Mn", "1e", 0.5, 0.5, 0], ["Mn", "1f", 0.5, 0, 0.5], ["Mn", "1g", 0, 0.5, 0.5], ["Cr", "1h", 0.5, 0.5, 0.5], ["O", "2i", 0.0021, 0.0403, 0.2504], ["O", "2i", 0.0308, 0.7494, 0.0379], ["O", "2i", 0.035, 0.5396, 0.7503], ["O", "2i", 0.0433, 0.249, 0.5368], ["O", "2i", 0.2432, 0.5297, 0.4609], ["O", "2i", 0.2493, 0.4659, 0.0279], ["O", "2i", 0.2502, 0.0353, 0.993], ["O", "2i", 0.2493, 0.956, 0.4944], ["O", "2i", 0.4589, 0.2433, 0.5347], ["O", "2i", 0.4679, 0.5365, 0.7564], ["O", "2i", 0.4689, 0.7506, 0.0383], ["O", "2i", 0.4979, 0.0403, 0.2495]], "relaxed_in": "r²SCAN+U (U = 1.7 eV on Mn and 1 eV on Cr)", "before_relaxation": {"source": "a calculated one from the Alexandria database", "space_group": "P-1", "cell": {"a": 7.67, "b": 7.68, "c": 7.682, "alpha": 89.49, "beta": 89.97, "gamma": 89.94}, "sites": [["Ca", "2i", 0.2499, 0.7688, 0.263], ["Ca", "2i", 0.2514, 0.7703, 0.7755], ["Ca", "2i", 0.2522, 0.2767, 0.7686], ["La", "2i", 0.2509, 0.2598, 0.2696], ["Mn", "1a", 0, 0, 0], ["Mn", "1b", 0, 0, 0.5], ["Mn", "1c", 0, 0.5, 0], ["Mn", "1d", 0.5, 0, 0], ["Mn", "1e", 0.5, 0.5, 0], ["Mn", "1f", 0.5, 0, 0.5], ["Mn", "1g", 0, 0.5, 0.5], ["Cr", "1h", 0.5, 0.5, 0.5], ["O", "2i", 0.0238, 0.039, 0.2499], ["O", "2i", 0.0382, 0.7493, 0.0388], ["O", "2i", 0.0417, 0.5432, 0.7494], ["O", "2i", 0.0476, 0.2492, 0.5379], ["O", "2i", 0.2445, 0.5302, 0.4482], ["O", "2i", 0.2494, 0.4582, 0.0284], ["O", "2i", 0.25, 0.0375, 0.9702], ["O", "2i", 0.2495, 0.9472, 0.5137], ["O", "2i", 0.4529, 0.2445, 0.5382], ["O", "2i", 0.4614, 0.5444, 0.7545], ["O", "2i", 0.4629, 0.7501, 0.0418], ["O", "2i", 0.477, 0.0408, 0.2496]]}}, "values": {"formation_energy_eV_per_atom": -2.688, "energy_above_hull_meV_per_atom": 10, "band_gap_eV": 0.0, "states_at_fermi_level_per_eV_per_atom": 0.07, "unenhanced_sommerfeld_coefficient_mJ_per_K2_per_mol_of_atoms": 0.17, "density_g_per_cm3": 5.16, "volume_Å3_per_atom": 10.78, "magnetic_order": "ferrimagnetic", "kind_of_order_is_decided_in_this_method": false, "net_moment_μB_per_formula_unit": 19.0, "dimensions_of_bonding": 3, "is_polar": false, "nearest_neighbours_Å": {"Mn–O": 1.87, "Cr–O": 1.97, "Ca–O": 2.3, "La–O": 2.41}, "neighbours": {"Ca1": "10 O (4 at 2.30 to 2.35 and 6 at 2.70 to 2.89 Å) [2 more O at 3.07 to 3.11 Å]", "Ca2": "9 O at 2.36 to 2.89 Å [1 more O at 3.00 Å]", "Ca3": "11 O (8 at 2.36 to 2.63 and 3 at 3.00 to 3.04 Å) [1 more O at 3.14 Å]", "La": "10 O at 2.41 to 2.82 Å [2 more O at 3.13 to 3.14 Å]", "Mn1, Mn2, Mn3, Mn4, Mn5, Mn6 and Mn7": "6 O at 1.87 to 1.94 Å [MnO₆ octahedron]", "Cr": "6 O (2 at 1.97 and 4 at 1.98 Å) [CrO₆ octahedron]", "O1 and O12": "2 Mn at 1.91 to 1.92 Å (162° apart), 3 Ca (1 at 2.41 to 2.43 and 2 at 2.85 to 3.03 Å) and 1 La at 2.47 to 2.48 Å", "O2 and O11": "2 Mn at 1.92 to 1.93 Å (158° apart) and 3 Ca at 2.34 to 2.66 Å", "O3 and O8": "2 Mn at 1.92 to 1.93 Å (156 to 160° apart), 2 Ca at 2.34 to 2.63 Å and 1 La at 2.67 to 2.82 Å", "O4 and O6": "2 Mn at 1.92 to 1.94 Å (154 to 160° apart), 2 Ca (1 at 2.37 to 2.46 and 1 at 2.72 to 2.80 Å) and 1 La at 2.41 to 2.57 Å", "O5 and O9": "1 Mn at 1.88 Å, 1 Cr at 1.98 Å (Mn–O–Cr 156 to 158°), 2 Ca (1 at 2.30 to 2.36 and 1 at 2.70 to 2.89 Å) and 1 La at 2.55 to 2.56 Å", "O7": "2 Mn at 1.91 Å (164° apart), 3 Ca (1 at 2.44, 1 at 2.69 and 1 at 2.89 Å) and 1 La at 2.64 Å", "O10": "1 Mn at 1.87 Å, 1 Cr at 1.97 Å (Mn–O–Cr 158°), 2 Ca at 2.37 and 2.60 Å and 1 La at 2.67 Å"}, "shortest_distances_of_other_pairs_Å": {"Ca–Mn": 3.11, "La–Cr": 3.19, "La–Mn": 3.19, "Ca–Cr": 3.26, "Ca–Ca": 3.72, "Ca–La": 3.74, "Mn–Mn": 3.77, "Mn–Cr": 3.77}, "lowest_mixture_of_other_formulas": [{"formula": "Ca2Mn3O8", "space_group": "C2/m", "share_of_atoms": 0.325, "formation_energy_eV_per_atom": -2.432, "structure_is_from": "the Materials Project"}, {"formula": "CaLaMnCrO6", "space_group": "Pc", "share_of_atoms": 0.25, "formation_energy_eV_per_atom": -2.881, "structure_is_from": "the Materials Project"}, {"formula": "CaLaMn2O6", "space_group": "Pmn2_1", "share_of_atoms": 0.25, "formation_energy_eV_per_atom": -2.8, "structure_is_from": "the Materials Project"}, {"formula": "Ca2MnO4", "space_group": "I4_1/acd", "share_of_atoms": 0.175, "formation_energy_eV_per_atom": -2.784, "structure_is_from": "the Materials Project"}], "energy_above_that_mixture_meV_per_atom": 10}, "notes_on_the_results": {"notes": ["Through its 10 O, Ca1 shares faces with 3 Ca, 1 La and 4 Mn, edges with 1 Ca, 1 La, 3 Mn and 1 Cr, and corners with 5 Ca and 2 La. Through its 9 O, Ca2 shares faces with 3 Ca and 2 Mn, edges with 1 Ca, 2 La, 5 Mn and 1 Cr, and corners with 4 Ca and 3 La. Through its 11 O, Ca3 shares faces with 4 Ca, 1 La, 5 Mn and 1 Cr, edges with 1 La and 2 Mn, and corners with 5 Ca and 4 La. Through its 10 O, La shares faces with 2 Ca, 3 Mn and 1 Cr, edges with 4 Ca and 4 Mn, and corners with 9 Ca. Through its 6 O, each Mn shares faces with 2 to 6 Ca and 0 to 2 La, edges with 0 to 4 Ca and 0 to 2 La, and corners with 4 to 6 Mn (Mn–O–Mn 154 to 164°) and 0 to 2 Cr. Through its 6 O, Cr shares faces with 2 Ca and 2 La, edges with 4 Ca, and corners with 6 Mn.", "No other structure of this formula was found to lie lower.", "The magnetic order is undecided, since the lowest states are too close to rank with confidence.", "Occupations of the d shells' natural orbitals, out of 1 for each spin, with U = 1 eV on Cr and 1.7 eV on Mn: Mn1, majority 1.00, 0.99 × 2, 0.56, 0.55 and minority 0.27 × 2, 0.13, 0.12 × 2; Mn2, majority 1.00, 0.99 × 2, 0.54, 0.53 and minority 0.28 × 2, 0.14, 0.13, 0.12; Mn3, majority 1.00, 0.99 × 2, 0.55, 0.53 and minority 0.28 × 2, 0.14, 0.13, 0.12; Mn4, majority 1.00, 0.99 × 2, 0.55, 0.52 and minority 0.28 × 2, 0.14, 0.13 × 2. Other sites are left out.", "The electrons with a U may settle in several states, and this is the lowest that a search found in this cell.", "Its Fermi level lies about 0.7 eV above a gap of about 0.4 eV, with 4 electrons between them for every 40 atoms.", "The crystal comes out as a metal with its U, which suits insulators: a U favours moments, and an order of charges or orbitals that would open a gap can be missed."]}, "run_times": {"relaxation_and_ground_state": ["The learned potential PET-OMat, first guess at the structure, which DFT may not use (40 atoms): 10 s on 4 vCPUs (AMD EPYC).", "r²SCAN+U single point, 78 runs: from 15 s (40 atoms, 16 k-points, spin-polarised, light settings) to 9.7 min (80 atoms, 112 k-points, spin-polarised) on 16 vCPUs, summing to 79 min.", "r²SCAN+U search for the lowest filling of the orbitals, 2 runs (40 atoms, 8 k-points, spin-polarised, light settings): 22 s to 2.2 min each on 16 vCPUs (AMD EPYC).", "r²SCAN+U relaxation, 9 runs (spin-polarised): from 2.2 min (40 atoms, 96 k-points, 5 steps) to 6.3 min (80 atoms, 50 k-points, 8 steps) on 16 vCPUs (AMD EPYC), summing to 35 min.", "r²SCAN+U single point with band energies, 3 runs (40 atoms, 224 k-points, spin-polarised): from 2.5 min (bands at 15 k-points) to 6.0 min (bands at 294 k-points) on 16 vCPUs (AMD EPYC), summing to 12 min.", "Together these used 34 vCPU-hours."]}}